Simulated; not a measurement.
{"formula": "Rb2CdPaSe4", "space_group": "P2/m", "property": "refractive index and optical absorption", "method": {"name": "r²SCAN+rVV10 by independent particles, moved to HSE06's gap, without excitons, local fields, phonons or spin–orbit coupling", "program": "dft", "known_error": "We have no test on magnets, and in our tests on 54 other crystals with direct gaps over 1.2 eV, it missed the refractive index measured below the gap by 3% on average."}, "notes": ["Spin–orbit coupling, which is left out, splits a partly filled f shell, and may change the gap and this spectrum markedly.", "The onsets share the error of HSE06's gap. We have no test on such magnets, and in our tests on four magnetic dioxides of actinides HSE06 missed the measured gap by 0.3 eV on average.", "The remaining notes are on the crystal's structure and ground state.", "Few compounds of Pa have been made, so a missing competing phase is likelier than usual.", "A partly filled 5f shell has several states in r²SCAN, and a calculation can end in one that is up to 0.1 eV per atom above the lowest, with another gap and another ranking of the magnetic orders.", "r²SCAN puts the filled 5f levels of protactinium too high and the empty ones too low, so the real gap may be much wider than r²SCAN's.", "With spin–orbit coupling a gap in r²SCAN+rVV10 is usually too narrow, so it needn't be nearer the real one than the gap without.", "r²SCAN+rVV10 can choose the wrong magnetic order, or give one to a crystal that really has none."], "caution": "Some of these results are doubtful; see the notes after them.", "structure": {"cell": {"a": 7.248, "b": 4.242, "c": 8.322, "beta": 108.27}, "sites": [["Rb", "1a", 0, 0, 0], ["Rb", "1e", 0.5, 0.5, 0], ["Cd", "1f", 0, 0.5, 0.5], ["Pa", "1g", 0.5, 0, 0.5], ["Se", "2m", 0.2303, 0, 0.6903], ["Se", "2n", 0.2754, 0.5, 0.2952]], "relaxed_in": "r²SCAN+rVV10", "starting_structure": "a calculated one from the Alexandria database"}, "values": {"refractive_index_at_long_wavelengths": 2.24, "electronic_permittivity": 5.0, "refractive_index_at_589_nm": 2.36, "refractive_index_at_589_nm_by_polarisation": {"nearly perpendicular to the ab plane": 2.25, "at 5° from a": 2.4, "along b": 2.44}, "birefringence_at_long_wavelengths": 0.134, "birefringence_at_589_nm": 0.187, "abbe_number": null, "onset_of_direct_absorption_at_1_per_μm_eV": 2.31, "onset_above_band_gap_eV": 0.19, "onset_of_direct_absorption_at_10_per_μm_eV": 4.11, "direct_absorption_at_589_nm_per_μm": 0, "efficiency_of_an_ideal_solar_cell_0.5_μm_thick_by_direct_absorption_percent": 11.1}, "ground_state": {"method": "r²SCAN+rVV10", "program": "dft", "energy_above_hull_meV_per_atom": 30, "magnetic_order": "antiferromagnetic"}, "notes_on_the_results": {"notes": ["Every transition is moved up by 1.37 eV, which makes the least direct gap 2.12 eV, as in HSE06. That is also its band gap.", "The transition across r²SCAN+rVV10's least direct gap is forbidden or nearly so: its Kane energy 2|p|²/m is under 0.01 eV. The first transition at that point whose mean Kane energy is 1 eV or more lies 1.79 eV higher.", "Some polarisation reaches 1 per μm at 2.19 eV, and each has done so by 2.72 eV. But they don't all reach it at once until 3.91 eV.", "Up to 9 eV, the mean ε₂, smoothed by 0.1 eV, has peaks of 0.22 at 2.6 eV, 7.0 at 4.8 eV, 6.2 at 7.4 eV and 6.8 at 8.6 eV.", "The mean index rises by 0.0845 from 656 to 486 nm, for an Abbe number of 16.1, which doesn't count, since the crystal absorbs at or near those wavelengths.", "Sunlight (AM1.5G) offers 12.1 mA/cm² above the band gap of 2.12 eV, of which a film 500 nm thick on a mirror, with no reflection at its front, absorbs 6.7. With only the radiative loss of a perfect absorber with that gap, a film's efficiency would be 11.1%. That is as uncertain as the absorption near the edge.", "The shift exceeds the gap that it corrects, so the strength of the absorption near the edge is uncertain. Where that absorption is strong, the index is uncertain too, even at long wavelengths. In a magnet one shift for all transitions is crude, and those within an ion's own shell, which colour many such crystals, are missing. With Pa, spin–orbit coupling could lower the edge by anything from almost nothing to about 1.2 eV, and no value from this spectrum is corrected for that. If p, d or f levels of Pa form a band edge, spin–orbit coupling mixes them, which can brighten a weak or forbidden transition, though not one that parity forbids, and can shrink the spread between polarisations. r²SCAN+rVV10 misplaces the f levels of Pa, so the transitions from or to them are unreliable.", "The remaining notes are on the crystal's structure and ground state.", "The ground state's moments on protactinium are the spins alone, without the orbital moments that spin–orbit coupling brings. The real moments on protactinium, and their order, may be quite different, or they may vanish.", "The ground state's band edges weren't searched for again with spin–orbit coupling, so its gap with that may be too wide."]}, "run_times": {"this_property": ["HSE06 single point with band energies, 2 runs (32 atoms, 6 k-points, bands at 8 k-points, spin-polarised): 16 to 23 min each on 32 vCPUs (Intel Xeon).", "PBEsol+U single point, 2 runs (32 atoms, 4 k-points, spin-polarised): 74 s to 3.4 min each on 4 vCPUs (Intel Xeon).", "PBEsol+U single point (32 atoms, 4 k-points, spin-polarised): 5.2 min on 16 vCPUs (Intel Xeon).", "PBEsol+U search for the lowest filling of the orbitals (32 atoms, 4 k-points, spin-polarised, light settings): 7.6 min on 16 vCPUs (Intel Xeon).", "r²SCAN+rVV10 single point with independent-particle optics, 2 runs (32 atoms, 40 k-points, spin-polarised): 3.0 min (1 k-point for the optics, 99 empty bands) and 2.9 h (217 empty bands, k·p interpolation between the k-points) on 16 vCPUs (Intel Xeon).", "Together these used 72 vCPU-hours."]}}